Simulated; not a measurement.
{"material": "amorphous Sb₃₈Te₃₄Se₂₈", "family": "selector and phase-change alloys", "design": {"base": "Te", "second": "Se", "second_percent": 28, "third": "Sb", "third_percent": 38, "fourth": null, "fourth_percent": 0}, "nominal_atomic_percent": {"Sb": 38.0, "Se": 28.0, "Te": 34.0}, "method": "One cell of this glass, which learned potentials quenched from the melt and DFT then relaxed. One cell's values scatter about the glass's. The melts were cooled under a load, which was chosen to bring six trial glasses near their measured densities. So fast a quench leaves more disorder than a real glass has, and the composition may really crystallise or unmix. The cells were relaxed in r²SCAN+rVV10 at one k-point, without spin, first by VASP and then more tightly by our DFT code, which moved this cell's atoms by up to 0.26 Å. The density, the neighbours, the spectrum and HSE06's levels are our DFT code's, of the cells as it left them. The moduli, the formation energy and any dielectric constant are VASP's, of the cells as VASP had left them. A cell counts as relaxed if no force is over 0.15 eV/Å. A learned potential proposes how the ions follow a strain or a field, and directions in which it slides are pinned. That can leave one cell's modulus a fifth too high. The moduli are Voigt's averages, an upper bound. Neighbours are counted within 0.4 Å of the sum of their covalent radii but not across four-membered rings, and their means are over the atoms. The mean bond length averages each kind of bond's median. The formation energy is from the elements' crystals and molecules, whose runs had their own cutoff and k-meshes, with no correction. The electrons' responses are plain r²SCAN's. The spectrum is our DFT code's, of independent electrons on a 2×2×2 mesh, with the empty bands raised by HSE06's shift. Tauc's line is fitted where α is 100,000 to 400,000 per cm. The index is at 1550 nm, from that spectrum alone. The index leaves out the defects' absorption, below the Tauc gap or under 0.25 eV in r²SCAN. From that cut up to the foot of the range of Tauc's fit, or to 0.2 eV above the cut if that is higher, ε₂ is capped by a curve of Tauc's form, (1 − cut/E)², which is scaled to meet the spectrum there, so that ε₂ falls to zero with no step. That shape is a choice. The cut, and the share of ε₂ that the cap keeps, are the whole glass's. A nearly gapless cell's index can be a fifth from the others'. In plain r²SCAN this cell's gap is 0.73 eV at Γ, but 0.52 eV on the spectrum's mesh, so a gap at Γ overstates its band gap.", "check_against_measurements": {"summary": "Against measurements on chalcogenide films and glasses, this method's mean error, and its root-mean-square error in a change, were: density 3% low and 4% (32 cases, and 1 with no value); Young's modulus 14% low and 20% (32 cases); index 7% high and 11% (18 cases); dielectric constant κ 4% high and 24% (8 cases, and 2 with no value); Tauc gap 22% low and 29% (27 cases). Over amorphous materials of all sorts, they were 1% high and 2% for 50 bond lengths, and 1% high and 13% for 53 coordination numbers. Between like materials the Tauc gap did no better than predicting no change. There were too few cases to judge dielectric constant κ. No formation energy or thermal conductivity was compared. The check didn't have the cap on the spectrum, or our DFT code's relaxation, spectra and levels, so the errors with those are untested.", "properties": {"density": {"bar": "met", "least_change_taken_as_resolved": "10%"}, "Young's modulus": {"bar": "missed, with an error in a change of 20%, against a bar of 13% and 44% for predicting no change", "least_change_taken_as_resolved": "22%"}, "refractive index": {"bar": "missed, with an error in a change of 11%, against a bar of 3.5% and 22% for predicting no change", "least_change_taken_as_resolved": "13%"}, "mean bond length": {"bar": "missed, with an error in a change of 2.7% among films, against a bar of 2% and 22% for predicting no change", "least_change_taken_as_resolved": "4%"}, "mean coordination number": {"bar": "missed, with an error in a change of 13% (15% among films), against a bar of 10% and 69% for predicting no change", "least_change_taken_as_resolved": "17%"}}, "failed": {"Tauc gap, between like materials": "an error in a change of 29%, against a bar of 9% and 24% for predicting no change"}}, "atoms_in_the_cell": {"Sb": 38, "Se": 28, "Te": 34}, "density_g_per_cm3": 5.572, "mean_coordination": 2.54, "mean_bond_length_angstrom": 2.786, "formation_energy_ev_per_atom": -0.086, "refractive_index": 4.126, "tauc_gap_ev": 0.891, "hse06_gap_between_levels_at_gamma_ev": 0.963, "failures": ["It gave no response to a field. The electrons didn't reach self-consistency.", "It gave no elastic constants. The learned potential, which proposes the ions' moves, kept sliding into other minima."], "structure_from_the_learned_potential": {"cubic_cell_side_angstrom": 14.775, "positions_angstrom": {"Sb": [[13.64, 10.283, 14.577], [7.041, 4.935, 13.171], [9.847, 13.148, 10.826], [0.021, 4.761, 3.214], [1.251, 1.198, 0.955], [9.202, 7.119, 4.722], [6.613, 11.596, 13.177], [3.408, 10.664, 5.743], [11.339, 14.34, 0.948], [2.171, 13.789, 10.542], [4.694, 4.944, 6.395], [12.43, 6.027, 14.433], [14.02, 10.229, 6.888], [7.497, 14.042, 1.426], [4.638, 7.946, 12.361], [10.389, 9.694, 8.413], [5.02, 2.92, 9.938], [9.345, 1.828, 13.035], [6.44, 7.571, 1.79], [8.584, 0.909, 7.773], [13.01, 7.998, 10.878], [2.662, 11.405, 12.882], [11.02, 14.203, 4.835], [8.759, 7.611, 11.37], [6.094, 9.408, 8.745], [12.849, 13.613, 8.607], [4.547, 0.288, 7.047], [4.173, 11.486, 1.766], [1.865, 8.718, 9.679], [3.724, 1.563, 4.136], [14.588, 11.974, 3.376], [12.863, 8.137, 3.398], [1.515, 2.702, 11.287], [1.702, 14.295, 6.71], [3.993, 4.411, 1.133], [13.955, 13.737, 12.714], [11.295, 3.494, 4.923], [0.992, 5.283, 8.058]], "Se": [[13.748, 12.692, 5.875], [12.109, 12.004, 13.269], [2.111, 0.88, 13.007], [3.416, 3.03, 7.76], [12.81, 0.078, 3.018], [11.994, 0.03, 10.864], [12.321, 10.611, 2.022], [1.954, 12.271, 8.338], [8.971, 4.591, 5.217], [6.063, 14.028, 3.728], [8.644, 10.107, 10.662], [4.551, 13.213, 13.437], [8.52, 13.369, 13.469], [6.689, 11.227, 1.056], [11.724, 9.536, 5.94], [0.79, 8.816, 12.092], [14.492, 7.564, 8.39], [6.88, 8.213, 13.577], [4.887, 9.952, 3.729], [8.221, 0.324, 10.338], [0.765, 0.913, 9.483], [9.409, 1.409, 4.603], [4.185, 8.516, 7.191], [6.771, 2.323, 13.005], [4.343, 10.319, 10.943], [5.237, 3.673, 4.197], [2.756, 6.216, 9.788], [6.648, 6.967, 4.366]], "Te": [[6.3, 6.8, 9.969], [13.119, 1.241, 14.2], [9.415, 1.713, 1.2], [11.394, 8.466, 13.341], [7.506, 12.42, 5.13], [12.794, 1.266, 6.897], [8.141, 9.216, 6.712], [9.13, 8.928, 1.765], [14.525, 5.817, 12.22], [1.135, 3.942, 0.378], [10.696, 6.912, 9.19], [0.867, 2.037, 4.02], [2.175, 6.006, 5.579], [10.21, 12.914, 7.819], [10.159, 4.497, 12.581], [3.482, 6.879, 2.308], [5.456, 12.269, 7.141], [9.496, 12.553, 2.781], [4.85, 14.766, 9.924], [12.322, 3.695, 2.169], [13.183, 5.821, 5.463], [13.15, 10.79, 9.73], [0.782, 9.39, 4.144], [7.323, 3.479, 8.439], [3.137, 9.354, 0.042], [10.535, 6.536, 2.012], [4.174, 0.977, 1.431], [7.182, 4.867, 1.222], [0.79, 12.583, 0.29], [13.54, 3.405, 11.283], [10.823, 2.591, 8.273], [2.436, 13.236, 4.17], [4.092, 4.946, 13.126], [14.541, 7.307, 1.189]]}}, "structure_relaxed_by_dft": {"cubic_cell_side_angstrom": 14.934, "positions_angstrom": {"Sb": [[13.776, 10.503, 14.689], [7.169, 4.763, 13.081], [10.185, 13.135, 10.804], [0.136, 4.905, 3.244], [1.09, 1.219, 0.887], [8.808, 7.321, 4.925], [6.748, 11.579, 13.536], [3.634, 10.723, 6.066], [11.612, 14.471, 1.02], [2.19, 13.958, 10.588], [4.971, 5.16, 6.107], [12.555, 6.014, 14.793], [14.29, 10.424, 6.993], [7.685, 14.179, 1.224], [3.791, 7.772, 13.698], [10.709, 9.766, 8.538], [4.578, 3.113, 9.689], [9.58, 1.737, 13.02], [6.682, 7.457, 1.341], [8.431, 0.763, 8.101], [13.463, 8.082, 10.948], [2.784, 11.518, 12.981], [10.924, 14.673, 4.839], [9.067, 7.522, 11.362], [6.445, 9.47, 9.1], [13.106, 13.796, 8.475], [4.492, 0.349, 7.005], [4.519, 12.153, 2.432], [2.151, 8.832, 9.867], [3.588, 1.633, 4.152], [14.627, 12.188, 3.17], [13.082, 8.336, 3.468], [1.546, 2.612, 11.47], [1.632, 14.426, 6.781], [4.101, 4.129, 0.824], [13.902, 13.943, 12.728], [11.347, 3.727, 5.02], [1.151, 5.488, 8.002]], "Se": [[13.803, 12.858, 6.03], [12.162, 12.194, 13.456], [2.007, 0.744, 13.229], [3.303, 3.031, 7.431], [12.888, 0.231, 3.173], [12.107, 0.028, 10.963], [12.442, 10.796, 1.938], [1.995, 12.45, 8.454], [9.277, 5.072, 6.052], [5.97, 14.069, 3.835], [8.902, 10.058, 10.911], [4.758, 13.24, 13.329], [8.624, 13.39, 13.798], [6.802, 11.349, 1.225], [11.993, 9.584, 6.145], [0.837, 8.941, 12.161], [14.553, 7.633, 8.504], [6.39, 8.036, 13.737], [5.062, 10.15, 3.979], [8.115, 14.674, 10.504], [0.678, 0.892, 9.643], [9.453, 1.835, 4.534], [4.41, 8.656, 7.542], [7.001, 2.174, 13.039], [4.198, 9.776, 11.43], [5.138, 3.732, 3.946], [2.816, 6.265, 9.889], [6.328, 6.954, 4.422]], "Te": [[6.77, 6.793, 9.79], [13.216, 1.284, 14.331], [9.591, 1.613, 0.995], [11.548, 8.567, 13.522], [7.505, 12.652, 5.277], [12.688, 1.526, 7.045], [8.314, 9.497, 6.832], [9.536, 8.722, 0.652], [14.671, 5.867, 12.418], [1.191, 4.006, 0.306], [10.994, 6.947, 9.341], [0.781, 2.148, 4.111], [2.409, 6.341, 5.565], [10.411, 13.007, 7.955], [10.355, 4.405, 12.741], [3.771, 6.926, 1.6], [5.551, 12.482, 7.374], [9.589, 12.859, 2.895], [4.75, 0.248, 9.893], [12.546, 3.847, 2.217], [13.586, 6.072, 5.442], [13.417, 11.039, 9.791], [0.738, 9.678, 4.053], [7.233, 3.336, 8.735], [3.007, 10.0, 0.383], [10.701, 6.554, 2.07], [4.01, 0.878, 1.478], [7.299, 4.717, 0.976], [0.75, 12.802, 0.484], [13.788, 3.468, 11.367], [10.642, 2.45, 8.644], [2.287, 13.325, 4.279], [4.205, 4.615, 13.015], [14.661, 7.442, 1.245]]}}, "structure_as_vasp_had_left_it": {"cubic_cell_side_angstrom": 14.926, "positions_angstrom": {"Sb": [[13.75, 10.511, 14.693], [7.141, 4.86, 13.077], [10.163, 13.134, 10.858], [0.139, 4.916, 3.19], [1.097, 1.237, 0.914], [9.033, 7.303, 4.903], [6.741, 11.61, 13.49], [3.609, 10.672, 6.048], [11.577, 14.494, 1.035], [2.21, 13.987, 10.592], [4.955, 5.091, 6.116], [12.506, 6.024, 14.742], [14.317, 10.402, 7.016], [7.643, 14.188, 1.267], [3.781, 7.77, 13.743], [10.695, 9.804, 8.54], [4.612, 3.125, 9.658], [9.568, 1.795, 13.042], [6.694, 7.509, 1.398], [8.436, 0.735, 8.079], [13.387, 8.106, 10.975], [2.748, 11.467, 12.919], [10.921, 14.577, 4.862], [9.055, 7.556, 11.379], [6.436, 9.463, 9.092], [13.105, 13.785, 8.55], [4.566, 0.26, 6.953], [4.487, 12.12, 2.42], [2.094, 8.785, 9.848], [3.628, 1.604, 4.118], [14.569, 12.194, 3.21], [13.036, 8.329, 3.474], [1.506, 2.646, 11.441], [1.656, 14.405, 6.774], [4.133, 4.151, 0.841], [13.873, 13.949, 12.762], [11.431, 3.64, 4.98], [1.122, 5.48, 7.919]], "Se": [[13.842, 12.874, 6.103], [12.104, 12.229, 13.525], [1.964, 0.767, 13.183], [3.35, 3.082, 7.37], [12.877, 0.212, 3.2], [12.078, 0.055, 11.006], [12.403, 10.76, 1.959], [2.027, 12.445, 8.463], [9.367, 4.973, 5.958], [5.969, 14.024, 3.868], [8.883, 10.097, 10.875], [4.707, 13.217, 13.265], [8.558, 13.488, 13.785], [6.784, 11.366, 1.192], [12.004, 9.621, 6.144], [0.822, 8.888, 12.164], [14.526, 7.612, 8.494], [6.372, 8.083, 13.75], [5.039, 10.103, 3.959], [8.098, 14.674, 10.504], [0.707, 0.921, 9.584], [9.466, 1.755, 4.569], [4.42, 8.616, 7.506], [6.996, 2.259, 13.013], [4.165, 9.724, 11.428], [5.204, 3.703, 3.94], [2.779, 6.231, 9.846], [6.577, 6.92, 4.355]], "Te": [[6.787, 6.777, 9.772], [13.206, 1.317, 14.36], [9.552, 1.657, 1.036], [11.553, 8.6, 13.478], [7.518, 12.552, 5.261], [12.685, 1.481, 7.081], [8.325, 9.49, 6.847], [9.473, 8.725, 0.716], [14.594, 5.828, 12.41], [1.211, 4.028, 0.289], [10.984, 6.956, 9.359], [0.813, 2.142, 4.064], [2.428, 6.337, 5.499], [10.411, 12.982, 7.994], [10.369, 4.463, 12.717], [3.756, 6.933, 1.651], [5.552, 12.426, 7.367], [9.577, 12.81, 2.878], [4.773, 0.259, 9.85], [12.549, 3.834, 2.156], [13.561, 6.017, 5.432], [13.429, 11.026, 9.856], [0.702, 9.661, 4.092], [7.253, 3.338, 8.667], [2.955, 10.028, 0.397], [10.647, 6.547, 2.078], [4.035, 0.873, 1.428], [7.302, 4.769, 0.982], [0.71, 12.824, 0.546], [13.709, 3.448, 11.328], [10.636, 2.431, 8.659], [2.27, 13.301, 4.255], [4.201, 4.654, 13.009], [14.622, 7.449, 1.239]]}}, "run_times": ["melt and quench on a learned NEP in LAMMPS, and an anneal on PET-MAD-S 1.6, 6 runs (100 atoms): 791 to 1,085 s each on 4 vCPUs (Intel Xeon).", "r²SCAN+rVV10 relaxation in our DFT code, 6 runs (100 atoms): 97 to 335 s each on 8 vCPUs (AMD EPYC, Intel Xeon).", "r²SCAN optical spectrum and HSE06 levels in our DFT code, 6 runs (100 atoms): 137 to 200 s each on 16 vCPUs (AMD EPYC, Intel Xeon)."]}